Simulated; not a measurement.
{"formula": "YNiSb", "space_group": "F-43m", "property": "relaxed structure and ground state", "method": {"name": "revTPSS", "program": "VASP 6.6.1", "in_general": "The crystal is relaxed with density functional theory in VASP, a plane-wave PAW code, using revTPSS, a meta-GGA functional, with spin. DFT starts from a learned potential's guess (PET-MAD or PET-OMat) where that lies near the starting structure, and from the starting structure too where the guess goes far. A few collinear magnetic orders are tried wherever a moment survives, and the relaxation keeps the starting symmetry unless such an order lowers it. All this is at 0 K, for perfectly ordered crystals, without zero-point energy, spin–orbit coupling, a Hubbard U or long-range dispersion forces. VASP gives the energies, forces and stresses, and our own optimiser moves the atoms and the cell, with the stress corrected for the finite cutoff.", "caveats": ["In our tests this functional took one or more elements, which it isn't run on, to energies that seem too low by over 0.1 eV per atom. A compound could do the same."]}, "structure": {"cell": {"a": 6.287}, "sites": [["Y", "4a", 0, 0, 0], ["Ni", "4c", 0.25, 0.25, 0.25], ["Sb", "4b", 0.5, 0.5, 0.5]], "relaxed_in": "revTPSS", "starting_structure": "a measured one from the Crystallography Open Database", "before_relaxation": {"space_group": "F-43m", "cell": {"a": 6.312}, "sites": [["Y", "4a", 0, 0, 0], ["Ni", "4c", 0.25, 0.25, 0.25], ["Sb", "4b", 0.5, 0.5, 0.5]]}}, "values": {"volume_Å3_per_atom": 20.71, "density_g_per_cm3": 7.2, "formation_energy_eV_per_atom": -0.911, "band_gap_eV": 0.27, "least_direct_gap_eV": 1.22, "magnetic_order": "none"}, "measured": ["Measured at an unlisted temperature: a = 6.312 Å (Proc. Rare Earth Res. Conf., 11th 2, 642, 1974; COD 1523479). The relaxed volume is 1.2% smaller."], "notes_on_the_results": {"notes": ["Relaxed YNiSb: space group F-43m, 3 atoms in the primitive cell, 20.71 Å³ per atom, 7.20 g/cm³", "Neighbours: Y has 4 Ni at 2.72 Å and 6 Sb at 3.14 Å. Ni has 4 Sb at 2.72 Å and 4 Y at 2.72 Å. Sb has 4 Ni at 2.72 Å and 6 Y at 3.14 Å.", "Formation energy: −0.911 eV per atom, from hcp Y (space group P6_3/mmc), ferromagnetic fcc Ni (space group Fm-3m) and rhombohedral Sb (space group R-3m).", "Magnetism: no moments survive from a start with parallel spins.", "Band gap (revTPSS): 0.27 eV, indirect, from Γ to X. The least direct gap is 1.22 eV, at a point near k = (0.17, 0.06, 0). Here k is in the reciprocal axes of the conventional cell."]}, "run_times": {"this_calculation": ["VASP, revTPSS single point, 5 runs (3 atoms): from 61 s (7×7×7 k-mesh) to 2.8 min (4×4×4 k-mesh, spin-polarised, light settings) on 4 vCPUs, summing to 8.3 min.", "The learned potential PET-OMat, finite-difference Hessian to precondition DFT's relaxation, 2 runs (3 atoms): 4 to 17 s each on 4 vCPUs (AMD EPYC).", "VASP, revTPSS relaxation, 2 runs (3 atoms): 4.2 min (6×6×6 k-mesh, 3 steps) and 4.5 min (7×7×7 k-mesh, 4 steps) on 4 vCPUs (AMD EPYC).", "VASP, revTPSS single point with band energies (3 atoms, 7×7×7 k-mesh, bands at 99 k-points): 3.4 min on 4 vCPUs (AMD EPYC).", "Together these used 83 vCPU-minutes."]}}